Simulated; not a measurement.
{"series": "Reduction of M(III) with 2 × peroxide, at a net charge of +1, to M(II), with no proton", "what_changes": "the element M", "about": "These values are gathered from the members' own records, and the series may have further members that aren't given here. A pair of members is compared in the methods that have both. The methods disagree on it if two put it in opposite orders, each by more than any stated margin, and it's otherwise too close to tell if one is within that margin. Signs are counted likewise. A percentage is null where the mean size is within the margin. Agreement between methods doesn't show that they're right.", "quantities": [{"quantity": "standard potential against the hydrogen electrode, in V, with 12 outer waters", "methods_and_checks": ["Single points in def2-TZVPD and SMD water, with any CCSD(T) in a local approximation (DLPNO) and near its basis limit, on B3LYP-D4's structures and vibrations of the lowest forms that a learned potential proposed, at 25 °C. Any CCSD(T) has ωB97M-V's outer waters. All methods share their arrangements, which scatter by about 6 kJ/mol a solute, so small differences between members may be chance. Against 76 potentials that were measured, or follow from measured constants, ωB97M-V's values with 12 outer waters were 0.20 V off on average (34% of their mean size), with a mean error of +0.12. The other methods' average misses were: PBE0-D3(BJ) 0.19, r²SCAN-D4 0.31, CCSD(T) 0.08 (on 12). Between like-charged cases that differ only in the ion or the ligand, the 104 changes were off by 35% of their measured mean size, and 96% of the 83 of 0.2 V or more had the right sign. Within one oxidation state, the 46 changes were off by 14% of their measured mean size, and 100% of the 35 of 0.2 V or more had the right sign. The check of ωB97M-V, whose marks were 0.3 V, 50% and 85%, was passed."], "members": [{"member": "Mn", "note": "[Mn(HO₂)₂(H₂O)₄]⁺ + e⁻ ⇌ [Mn(HO₂)₂(H₂O)₄].", "ωB97M-V": 0.52, "PBE0-D3(BJ)": 0.44, "r²SCAN-D4": -0.15}, {"member": "Co", "note": "[Co(H₂O₂)(O₂)(H₂O)₄]⁺ + e⁻ ⇌ [Co(HO₂)₂(H₂O)₃] + H₂O. For a cluster of [Co(H₂O₂)(O₂)(H₂O)₄]⁺: Its O₂ has a spin population of 1.1 in ωB97M-V, and so is largely a radical. The centre's oxidation state is only formal. Its record lists a doubt.", "ωB97M-V": 0.52, "PBE0-D3(BJ)": 0.59, "r²SCAN-D4": 0.61}, {"member": "Ni", "note": "[Ni(H₂O₂)(O₂)(H₂O)₄]⁺ + e⁻ ⇌ [Ni(HO₂)₂(H₂O)₄]. For a cluster of [Ni(H₂O₂)(O₂)(H₂O)₄]⁺: Its O₂ has a spin population of 1.1 in ωB97M-V, and so is largely a radical. The centre's oxidation state is only formal. Its record lists a doubt.", "ωB97M-V": 0.61, "PBE0-D3(BJ)": 0.6, "r²SCAN-D4": 0.6}], "agreement": {"margin": 0.05, "all methods": {"on_each_member's_sign": {"agree": 2, "disagree": 1}, "on_each_pair's_order": {"agree": 1, "disagree": 0, "too_close_to_tell": 2}}, "PBE0-D3(BJ) against ωB97M-V": {"on_each_member's_sign": {"agree": 3, "disagree": 0}, "on_each_pair's_order": {"agree": 1, "disagree": 0, "too_close_to_tell": 2}, "mean_difference": -0.00667, "mean_absolute_difference_as_percent_of_the_mean_size": 9.7, "mean_absolute_difference_in_changes_between_members_as_percent_of_their_mean_size": 166.7}, "r²SCAN-D4 against ωB97M-V": {"on_each_member's_sign": {"agree": 2, "disagree": 1}, "on_each_pair's_order": {"agree": 1, "disagree": 0, "too_close_to_tell": 2}, "mean_difference": -0.197, "mean_absolute_difference_as_percent_of_the_mean_size": 46.7, "mean_absolute_difference_in_changes_between_members_as_percent_of_their_mean_size": 844.4}}}, {"quantity": "standard potential against the hydrogen electrode, in V, with no outer waters", "methods_and_checks": ["Single points in def2-TZVPD and SMD water, with any CCSD(T) in a local approximation (DLPNO) and near its basis limit, on B3LYP-D4's structures and vibrations of the lowest forms that a learned potential proposed, at 25 °C. Each species' form was chosen by ωB97M-V, allowing for outer waters, and so needn't be its lowest without them, or in another method. Against 76 potentials that were measured, or follow from measured constants, ωB97M-V's values with no outer waters were 0.47 V off on average (83% of their mean size), with a mean error of +0.43. The other methods' average misses were: PBE0-D3(BJ) 0.36, r²SCAN-D4 0.27, LC-ωPBE-D3(BJ) 0.44, CCSD(T) 0.29 (on 12). Between like-charged cases that differ only in the ion or the ligand, the 104 changes were off by 29% of their measured mean size, and 99% of the 83 of 0.2 V or more had the right sign. Within one oxidation state, the 46 changes were off by 18% of their measured mean size, and 100% of the 35 of 0.2 V or more had the right sign. The check of ωB97M-V, whose marks were 0.3 V, 50% and 85%, was missed."], "members": [{"member": "Mn", "note": "[Mn(HO₂)₂(H₂O)₄]⁺ + e⁻ ⇌ [Mn(HO₂)₂(H₂O)₄].", "ωB97M-V": 0.54, "PBE0-D3(BJ)": 0.19, "r²SCAN-D4": -0.35, "LC-ωPBE-D3(BJ)": 0.3}, {"member": "Co", "note": "[Co(H₂O₂)(O₂)(H₂O)₄]⁺ + e⁻ ⇌ [Co(HO₂)₂(H₂O)₃] + H₂O. For [Co(H₂O₂)(O₂)(H₂O)₄]⁺: Its O₂ has a spin population of 1.1 in ωB97M-V, and so is largely a radical. The centre's oxidation state is only formal. Its record lists a doubt.", "ωB97M-V": 0.57, "PBE0-D3(BJ)": 0.39, "r²SCAN-D4": 0.5, "LC-ωPBE-D3(BJ)": 0.4}, {"member": "Ni", "note": "[Ni(H₂O₂)(O₂)(H₂O)₄]⁺ + e⁻ ⇌ [Ni(HO₂)₂(H₂O)₄]. For [Ni(H₂O₂)(O₂)(H₂O)₄]⁺: Its O₂ has a spin population of 1.1 in ωB97M-V, and so is largely a radical. The centre's oxidation state is only formal. Its record lists a doubt.", "ωB97M-V": 0.35, "PBE0-D3(BJ)": 0.07, "r²SCAN-D4": 0.07, "LC-ωPBE-D3(BJ)": 0.06}, {"member": "Cu", "note": "[Cu(H₂O₂)(O₂)(H₂O)₄]⁺ + e⁻ ⇌ [Cu(HO₂)₂(H₂O)₃] + H₂O. For [Cu(H₂O₂)(O₂)(H₂O)₄]⁺: Its O₂ has a spin population of 1.2 in ωB97M-V, and so is largely a radical. The centre's oxidation state is only formal. Its record lists a doubt.", "ωB97M-V": 0.71, "PBE0-D3(BJ)": 0.44, "r²SCAN-D4": 0.35, "LC-ωPBE-D3(BJ)": 0.48}], "agreement": {"margin": 0.05, "all methods": {"on_each_member's_sign": {"agree": 3, "disagree": 1}, "on_each_pair's_order": {"agree": 3, "disagree": 2, "too_close_to_tell": 1}}, "PBE0-D3(BJ) against ωB97M-V": {"on_each_member's_sign": {"agree": 4, "disagree": 0}, "on_each_pair's_order": {"agree": 4, "disagree": 0, "too_close_to_tell": 2}, "mean_difference": -0.27, "mean_absolute_difference_as_percent_of_the_mean_size": 49.8, "mean_absolute_difference_in_changes_between_members_as_percent_of_their_mean_size": 46.8}, "r²SCAN-D4 against ωB97M-V": {"on_each_member's_sign": {"agree": 3, "disagree": 1}, "on_each_pair's_order": {"agree": 3, "disagree": 2, "too_close_to_tell": 1}, "mean_difference": -0.4, "mean_absolute_difference_as_percent_of_the_mean_size": 73.7, "mean_absolute_difference_in_changes_between_members_as_percent_of_their_mean_size": 228.8}, "LC-ωPBE-D3(BJ) against ωB97M-V": {"on_each_member's_sign": {"agree": 4, "disagree": 0}, "on_each_pair's_order": {"agree": 5, "disagree": 0, "too_close_to_tell": 1}, "mean_difference": -0.232, "mean_absolute_difference_as_percent_of_the_mean_size": 42.9, "mean_absolute_difference_in_changes_between_members_as_percent_of_their_mean_size": 33.3}}}]}